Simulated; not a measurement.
{"formula": "CeAc4N5", "space_group": "I4", "property": "plasma frequency and Fermi velocity", "method": {"name": "r²SCAN", "program": "The DFT code and BoltzTraP2 26.3.1", "known_error": "In our tests on 28 metals, its plasma frequencies missed the measured ones by 13% in the median and were mostly too high, most of all in the magnets Fe and FeSn, at 1.7 and 2.6 times the measured."}, "notes": ["BoltzTraP2 interpolated the bands from 2973 irreducible k-points. The sums over the Fermi surface are at 300 K, without spin–orbit coupling. The plasma frequency is Drude's, unscreened. All electrons are taken to have one mean free path λ, which isn't calculated. Correlations that make electrons heavier are left out.", "These are the figures of the magnetic order that is given, and can change much with that order.", "Where Ce's 4f states lie at the Fermi level, their correlation can make the real velocity and plasma frequency far lower.", "The remaining notes are on the crystal's structure and ground state.", "r²SCAN leaves the 4f electron of trivalent Ce at the Fermi level, which can make an insulator a metal. A partly filled 4f shell has several states in r²SCAN, and a calculation can end in one that is up to 0.1 eV per atom above the lowest.", "r²SCAN can give a metal moments that are too large, or that the real one lacks, and can choose the wrong order."], "caution": "The crystal's structure or ground state is in some doubt; see the notes after the results.", "values": {"plasma_frequency_eV": 0.96, "rms_fermi_velocity_1e5_m_per_s": 1.19, "resistivity_times_mean_free_path_1e-16_ohm_m2": 114, "lowest_plasma_frequency_eV": 0.62, "highest_plasma_frequency_eV": 1.09, "resistivity_times_mean_free_path_along_best_axis_1e-16_ohm_m2": 105, "resistivity_times_mean_free_path_along_worst_axis_1e-16_ohm_m2": 138}, "structure": {"cell": {"a": 8.446, "c": 5.719}, "sites": [["Ce", "2a", 0, 0, 0], ["Ac", "8c", 0.1034, 0.2983, 0.507], ["N", "2a", 0, 0, 0.5993], ["N", "8c", 0.0935, 0.2876, 0.0545]], "relaxed_in": "r²SCAN", "starting_structure": "a calculated one from the Alexandria database"}, "ground_state": {"method": "r²SCAN", "program": "dft", "energy_above_hull_meV_per_atom": 10, "magnetic_order": "antiferromagnetic", "kind_of_order_is_decided_in_this_method": false}, "notes_on_the_results": {"notes": ["The plasma frequency is 1.09 eV in the ab plane and 0.62 along c, with a root mean square of 0.96. On their own k-mesh, these sums have 0.51 states per eV and atom at the Fermi level.", "The resistivity times λ is 105 × 10⁻¹⁶ Ω m² in the ab plane and 138 along c, with a harmonic mean of 114.", "The remaining notes are on the crystal's structure and ground state.", "The magnetic order is undecided, since the lowest states are too close to rank with confidence."]}, "run_times": {"this_property": ["r²SCAN single point with band energies, 15 runs (20 atoms, 324 k-points, spin-polarised): from 2.1 min (bands at 53 k-points) to 20 min (bands at 495 k-points) on 16 vCPUs, summing to 3.0 h.", "BoltzTraP2, band interpolation and Boltzmann transport, 5 runs (20 atoms, 10 bands): from 3 s (390 irreducible k-points) to 59 s (2,973 irreducible k-points) on 4 vCPUs, summing to 77 s.", "Together these used 48 vCPU-hours."]}}